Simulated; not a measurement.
{"formula": "Na2Ba6Nb2O9(PO4)2", "space_group": "P-3m1", "property": "phonon spectrum", "method": {"name": "harmonic phonons by finite displacements in r²SCAN", "program": "Our DFT code for the forces and phonopy 4.13 for the interpolation, with our own scripts for the force constants and sums", "known_error": "In our tests of r²SCAN, 11 of 136 crystals with a measured structure had an imaginary mode, and in 7 crystals whose lowest mode was at 20i to 73i cm⁻¹, VASP's lay within 9 cm⁻¹ of it."}, "notes": ["The force constants are from frozen waves at 4 distinct wavevectors, on a superlattice that is at least 11 Å across.", "The LO–TO splitting is from Born charges and ε∞ found by perturbation theory in our DFT code with r²SCAN.", "The optical frequencies at Γ are without the shift of the longitudinal modes.", "The zone's boundary is listed only where a wave doubles the cell.", "The dispersion's lines are in the reciprocal axes of the conventional cell, and run from Γ up to the wave that doubles the primitive cell. A point with * is interpolated, which is least sure for the lowest branches, and can make a real mode imaginary. At ζ = 0 the longitudinal modes have their shift for that direction.", "A negative frequency is an imaginary one.", "The remaining notes are on the crystal's structure and ground state.", "In a wide-gap oxide of Ti, V, Nb, Ta, Mo or W, the gap in r²SCAN is typically 0 to 15% below the measured edge of absorption, by our tests."], "caution": "Some of these results are doubtful; see the notes after them.", "values": {"has_imaginary_modes": true, "most_imaginary_frequency_cm-1": -20, "most_imaginary_at": "Γ", "highest_frequency_cm-1": 1139, "optical_frequencies_at_gamma_cm-1": [-20, -20, 29, 60, 60, 67, 67, 81, 88, 88, 98, 98, 100, 100, 102, 104, 104, 109, 109, 121, 130, 130, 132, 132, 134, 136, 136, 140, 140, 143, 145, 151, 154, 154, 182, 182, 196, 196, 214, 222, 235, 235, 250, 250, 254, 259, 259, 280, 280, 291, 346, 346, 388, 392, 392, 399, 399, 399, 399, 417, 438, 484, 484, 543, 543, 550, 550, 558, 586, 628, 628, 630, 630, 646, 799, 804, 919, 923, 973, 973, 975, 975, 1074, 1103], "highest_longitudinal_frequency_at_gamma_cm-1": 1139, "frequencies_at_zone_boundary_cm-1": {"A": [-16, -16, 27, 27, 29, 45, 45, 56, 71, 77, 77, 84, 84, 90, 96, 96, 102, 102, 105, 105, 109, 109, 117, 126, 129, 129, 132, 132, 136, 136, 144, 144, 147, 147, 149, 149, 172, 188, 196, 196, 211, 214, 235, 235, 238, 250, 250, 259, 259, 270, 280, 280, 296, 346, 346, 392, 392, 399, 399, 399, 399, 417, 426, 438, 484, 484, 543, 543, 550, 550, 573, 586, 628, 628, 630, 630, 698, 799, 810, 919, 923, 973, 973, 975, 975, 1074, 1139], "L": [19, 53, 66, 68, 71, 74, 83, 83, 83, 85, 89, 90, 92, 95, 97, 105, 107, 108, 116, 123, 127, 129, 132, 132, 134, 143, 144, 149, 159, 160, 163, 166, 168, 173, 180, 184, 184, 191, 201, 202, 208, 213, 216, 242, 242, 245, 253, 254, 260, 267, 309, 312, 339, 343, 354, 364, 370, 395, 399, 407, 416, 422, 429, 430, 477, 506, 541, 543, 552, 557, 561, 567, 570, 629, 629, 692, 706, 787, 791, 917, 919, 972, 973, 1001, 1024, 1069, 1073], "M": [20, 54, 64, 68, 74, 77, 79, 80, 85, 87, 88, 89, 91, 91, 93, 107, 111, 111, 112, 126, 126, 130, 134, 134, 135, 143, 148, 148, 154, 162, 163, 163, 164, 172, 179, 180, 186, 201, 202, 202, 208, 210, 216, 242, 242, 245, 253, 253, 260, 267, 309, 312, 339, 343, 354, 367, 367, 395, 399, 409, 416, 420, 428, 431, 477, 505, 543, 545, 552, 557, 557, 566, 570, 629, 629, 692, 706, 787, 791, 917, 919, 972, 973, 1001, 1024, 1069, 1072]}, "dispersion_cm-1": {"(ζ, 0, 0)": {"ζ = 0": [-20, -11, 0, 0, 0, 29, 60, 67, 67, 68, 81, 88, 88, 98, 100, 100, 100, 102, 104, 106, 109, 110, 121, 130, 132, 132, 134, 136, 136, 140, 141, 143, 145, 151, 154, 154, 154, 181, 182, 196, 214, 222, 235, 235, 240, 250, 252, 254, 259, 280, 280, 291, 346, 346, 370, 388, 392, 393, 399, 399, 399, 400, 417, 438, 484, 504, 543, 550, 550, 555, 558, 586, 628, 630, 630, 646, 670, 799, 804, 919, 923, 973, 975, 975, 1007, 1074, 1103], "ζ = 1/4*": [12, 43, 44, 50, 68, 70, 71, 72, 79, 82, 85, 88, 92, 100, 101, 103, 104, 109, 110, 111, 117, 126, 128, 130, 133, 137, 139, 140, 144, 148, 150, 157, 159, 160, 160, 164, 168, 186, 193, 203, 211, 212, 223, 244, 246, 247, 251, 259, 263, 275, 284, 298, 330, 343, 371, 378, 383, 397, 399, 405, 406, 414, 420, 429, 480, 508, 542, 552, 553, 556, 558, 577, 582, 629, 630, 679, 691, 794, 798, 917, 921, 972, 974, 989, 1017, 1070, 1086], "ζ = 1/2": [20, 54, 64, 68, 74, 77, 79, 80, 85, 87, 88, 89, 91, 91, 93, 107, 111, 111, 112, 126, 126, 130, 134, 134, 135, 143, 148, 148, 154, 162, 163, 163, 164, 172, 179, 180, 186, 201, 202, 202, 208, 210, 216, 242, 242, 245, 253, 253, 260, 267, 309, 312, 339, 343, 354, 367, 367, 395, 399, 409, 416, 420, 428, 431, 477, 505, 543, 545, 552, 557, 557, 566, 570, 629, 629, 692, 706, 787, 791, 917, 919, 972, 973, 1001, 1024, 1069, 1072]}, "(ζ, ζ, 0)": {"ζ = 0": [-20, -11, 0, 0, 0, 29, 60, 67, 67, 68, 81, 88, 88, 98, 100, 100, 100, 102, 104, 106, 109, 110, 121, 130, 132, 132, 134, 136, 136, 140, 141, 143, 145, 151, 154, 154, 154, 181, 182, 196, 214, 222, 235, 235, 240, 250, 252, 254, 259, 280, 280, 291, 346, 346, 370, 388, 392, 393, 399, 399, 399, 400, 417, 438, 484, 504, 543, 550, 550, 555, 558, 586, 628, 630, 630, 646, 670, 799, 804, 919, 923, 973, 975, 975, 1007, 1074, 1103], "ζ = 1/3*": [37, 37, 67, 72, 74, 80, 80, 83, 83, 86, 90, 90, 98, 103, 103, 104, 108, 108, 108, 123, 123, 133, 140, 145, 145, 153, 153, 156, 163, 163, 169, 169, 169, 172, 172, 175, 180, 198, 198, 203, 207, 207, 232, 240, 240, 248, 250, 250, 264, 307, 307, 314, 324, 324, 338, 369, 369, 393, 412, 412, 419, 421, 421, 426, 474, 521, 521, 538, 552, 561, 561, 566, 566, 630, 630, 694, 709, 786, 786, 917, 917, 978, 978, 999, 1021, 1069, 1069], "ζ = 1/2": [20, 54, 64, 68, 74, 77, 79, 80, 85, 87, 88, 89, 91, 91, 93, 107, 111, 111, 112, 126, 126, 130, 134, 134, 135, 143, 148, 148, 154, 162, 163, 163, 164, 172, 179, 180, 186, 201, 202, 202, 208, 210, 216, 242, 242, 245, 253, 253, 260, 267, 309, 312, 339, 343, 354, 367, 367, 395, 399, 409, 416, 420, 428, 431, 477, 505, 543, 545, 552, 557, 557, 566, 570, 629, 629, 692, 706, 787, 791, 917, 919, 972, 973, 1001, 1024, 1069, 1072]}, "(0, 0, ζ)": {"ζ = 0": [-20, -20, 0, 0, 0, 29, 60, 60, 67, 67, 81, 88, 88, 98, 98, 100, 100, 102, 104, 104, 109, 109, 122, 130, 130, 132, 132, 134, 136, 136, 141, 141, 143, 145, 154, 154, 169, 182, 196, 196, 214, 222, 225, 235, 235, 250, 250, 259, 259, 280, 280, 280, 291, 346, 346, 392, 392, 399, 399, 399, 399, 417, 426, 438, 484, 484, 543, 543, 550, 550, 573, 586, 628, 628, 630, 630, 698, 799, 809, 919, 923, 973, 973, 975, 975, 1074, 1139], "ζ = 1/4*": [-18, -18, 16, 16, 29, 33, 52, 52, 72, 72, 79, 86, 86, 95, 97, 97, 101, 102, 104, 104, 109, 109, 120, 129, 129, 129, 132, 132, 136, 136, 143, 143, 143, 144, 152, 152, 171, 185, 196, 196, 214, 215, 233, 235, 235, 250, 250, 259, 259, 274, 280, 280, 294, 346, 346, 392, 392, 399, 399, 399, 399, 417, 426, 438, 484, 484, 543, 543, 550, 550, 573, 586, 628, 628, 630, 630, 698, 799, 809, 919, 923, 973, 973, 975, 975, 1074, 1139], "ζ = 1/2": [-16, -16, 27, 27, 29, 45, 45, 56, 71, 77, 77, 84, 84, 90, 96, 96, 102, 102, 105, 105, 109, 109, 117, 126, 129, 129, 132, 132, 136, 136, 144, 144, 147, 147, 149, 149, 172, 188, 196, 196, 211, 214, 235, 235, 238, 250, 250, 259, 259, 270, 280, 280, 296, 346, 346, 392, 392, 399, 399, 399, 399, 417, 426, 438, 484, 484, 543, 543, 550, 550, 573, 586, 628, 628, 630, 630, 698, 799, 810, 919, 923, 973, 973, 975, 975, 1074, 1139]}}, "density_of_states": {"bin_width_cm-1": 100, "percent_of_modes": [16, 28, 14, 9, 8, 9, 4, 3, 0, 6, 3, 0], "percent_imaginary": 0.2}, "mean_frequency_cm-1": null, "zero_point_energy_meV_per_atom": null, "vibrational_entropy_J_per_K_mol_atoms": null, "isochoric_heat_capacity_J_per_K_mol_atoms": null}, "structure": {"cell": {"a": 5.821, "c": 14.571}, "sites": [["Na", "2c", 0, 0, 0.2537], ["Ba", "1a", 0, 0, 0], ["Ba", "1b", 0, 0, 0.5], ["Ba", "2d", "1/3", "2/3", 0.157], ["Ba", "2d", "1/3", "2/3", 0.681], ["Nb", "2d", "1/3", "2/3", 0.9122], ["P", "2d", "1/3", "2/3", 0.3951], ["O", "2d", "1/3", "2/3", 0.4999], ["O", "3e", 0.5, 0, 0], ["O", "6i", 0.1767, 0.8233, 0.8395], ["O", "6i", 0.1891, 0.8109, 0.3568]], "relaxed_in": "r²SCAN", "starting_structure": "a measured one from the Crystallography Open Database"}, "ground_state": {"method": "r²SCAN", "program": "our DFT code", "energy_above_hull_meV_per_atom": 0, "magnetic_order": "none"}, "notes_on_the_results": {"notes": ["There are imaginary modes at 2 of the 4 wavevectors that were calculated. The lowest calculated mode is 20i cm⁻¹ at Γ. It has 64% of its kinetic energy on Ba and 34% on O, and moves the atoms mostly perpendicular to c. O moves furthest. So the crystal would probably distort at 0 K, unless zero-point motion prevents it. Heat can make such a structure stable, which harmonic phonons can't show.", "The sums over the modes don't count as values, since they need every mode to be real. With every imaginary mode, which is 0.2% of all, taken as a real one of the same size, the sums over the zone give a mean frequency of 339 cm⁻¹, a zero-point energy of 63.1 meV per atom, and at 298 K an entropy of 24.9 and a heat capacity of 19.4 J/(K·mol of atoms). The lowest gap in the spectrum runs from 438 to 474 cm⁻¹."]}, "run_times": {"this_property": ["Our DFT code, r²SCAN single point (29 atoms, 32 k-points): 22 s on 4 vCPUs (AMD EPYC).", "Our DFT code, r²SCAN single point, 96 runs: from 12 s (29 atoms, 32 k-points) to 34 s (58 atoms, 16 k-points) on 16 vCPUs (AMD EPYC), summing to 32 min.", "Our DFT code, r²SCAN DFPT permittivity and Born charges with their ground state (29 atoms, 36 k-points, further k-points of its own for the field's response): 27 s on 16 vCPUs (AMD EPYC).", "phonopy, phonon spectrum and thermal properties from given force constants (29 atoms): 23 s on 4 vCPUs (Intel Xeon).", "phonopy, phonon density of states from given force constants (29 atoms): 7 s on 4 vCPUs (Intel Xeon).", "phonopy, phonon dispersion from given force constants (29 atoms): 2 s on 4 vCPUs (Intel Xeon).", "Together these used 8.7 vCPU-hours."]}}